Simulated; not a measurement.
{"title": "CF₄ breaking its C–F bond, on bare CoSi₂(111), ending in a Si–Co–Si trilayer", "sort": "an etchant's dissociation", "process": "chemical etching, by neutral molecules or atoms in a vacuum, with no ions, light or solvent", "equation": "the surface + CF₄(g) → CF₃ (on 1 Co) + F (on 1 Si)", "notation": "A star marks an atom that is bound to the rest of the solid, a dot a dangling bond, and (g) one molecule or atom in the gas.", "surface": "bare CoSi₂(111), ending in a Si–Co–Si trilayer.", "molecules": ["CF₄, carbon tetrafluoride"], "series": [{"series": "A molecule breaks one of its bonds on a bare surface (the surface: bare CoSi₂(111), ending in a Si–Co–Si trilayer)", "what_changes": "the etchant", "here": "CF₄"}, {"series": "A molecule breaks one of its bonds on a bare surface (the etchant: CF₄)", "what_changes": "the surface and its site", "here": "bare CoSi₂(111), ending in a Si–Co–Si trilayer"}], "method": {"slab": "The slab was cut from the bulk crystal, with 3 Si–Co–Si trilayers. The lowest is held at the bulk's places. For this record DFT relaxed all but the 27 held atoms of the slab's 81 (Co₂₇Si₅₄), in a periodic cell of 11.26 by 11.26 Å at 120° (1.10 nm²) that is 25 Å high.", "dft": "Plane-wave PAW DFT, with a cutoff of 570 eV (around which the plane waves fade out), a 3×3 mesh of k-points shifted from Γ by 0.5 and 0.5 of a step, Gaussian smearing of 0.2 eV and a dipole correction. Each gas is one molecule in a box, at the same cutoff. Structures were converged on r²SCAN+rVV10's own forces, to 0.03 eV/Å unless a doubt says otherwise, by our optimiser, in which a learned potential only chooses the next point. Each energy is then a single point with a search for lower electronic states, magnetic ones included. The values in rev-vdW-DF2 and RPBE are such single points on r²SCAN+rVV10's structures, and not those methods' own minima or saddles. RPBE has no dispersion term, so can put a state that dispersion binds, as it does a large adsorbed molecule, far too high.", "search": "Paths were searched with the potential PET-MAD (PET-MAD-S 1.6, learned from r²SCAN without spin), with D3(BJ) added. From 6 choices of reacting atoms it relaxed 102 poses with the bonds half made, tried to climb from 16 of them to saddles, and drove the bonds from 10 other starts, and found 10 paths, repeats included. The choices were of these sorts: with only F drawn to Si; with only F drawn to Co; with F drawn to Co and C to Si; with F drawn to Si and C to Co; with F drawn to Si and C to Si; with F drawn to Co and C to Co. 6 of the lowest paths were then tried in DFT. The record gives one that runs downhill from the gas if there is one, and otherwise the lowest, preferring those without side reactions. Each saddle has a negative curvature in DFT, and was followed down on both sides. A lower path, or another reaction altogether, may exist. Any barrier between the gas and the path's start wasn't searched for in DFT. Beside those counts, a second search from 40 new starts, with another learned potential, offered DFT no further path. The lowest product was sought from poses of the whole gas, and then by 395 relaxations in another learned potential, with the fragments set down at random sites or as in like cases' products. DFT relaxed 6 of the forms that those searches gave. The times that are listed leave out those searches' runs on the potentials.", "zero_point_terms": "They are harmonic, from the vibrations of 12 atoms at and around the reacting bonds, with all the others held.", "warnings": "The optimiser's points go through the program's interface for dynamics, which can warn of a trajectory's energy whenever the search jumps to an unrelated structure. A real change of electronic state at a given structure shows against its single point, and is then listed as a doubt."}, "known_errors": ["This sort of step hasn't been checked against measurements. Where 17 saddles from the same search were set against experiments, mostly for small molecules on silicon and metals, r²SCAN+rVV10's energy from the gas was off by 0.38 eV on average (70% of their mean size), and too low in 16. In a related check of 14 measured bonds of H, O, Cl and I atoms to metals, r²SCAN+rVV10 overbound by a mean 12% (28% in the four with a halogen), where RPBE erred by 5%.", "In a random 44 steps with a whole barrier, a harder search from another seed moved that by a mean 0.04 eV (3%), and lowered no highest saddle by over 0.05 eV, but in two it found only a barrier 0.3 or 0.5 eV (5 or 48%) higher. Of eight with a partial or stray path, it lowered one by 1.05 eV (75% of those barriers' mean). Of 11 with no barrier, it gave a saddle in one. ", "Energies are electronic ones, extrapolated to no smearing, with no zero-point, thermal or entropy terms and no spin–orbit coupling. They hold for this slab and coverage, and the slab's size wasn't varied for this case."], "reacting_bonds": {"mechanism_searched": "One C–F bond parts. The halves were drawn towards open atoms of the surface, but are free to end anywhere, or to part further.", "site_and_mechanism": "with only F drawn to Si", "bonds_to_break": ["F83–C82"], "pairs_that_the_search_drew_together": ["Si73–F83"]}, "outcome": "Two saddles were found on the path. The lowest product found with no other bond of the gas parted is CF₃ (on 1 Si) + F (on 1 Si).", "values": [{"quantity": "barrier", "definition": "The energy of saddle 1 less that of intermediate 1. It's the path's largest rise from a minimum to a later saddle.", "eV": null, "withheld_because": ["The single point of saddle 1, whose energy is the one used, lies 0.31 eV below the run that made its structure, so the two are probably in different electronic states."]}, {"quantity": "saddle's energy from the gas", "definition": "The energy of saddle 1 less that of the reactants apart. It's negative where the saddle lies below the gas's level.", "eV": null, "withheld_because": ["The single point of saddle 1, whose energy is the one used, lies 0.31 eV below the run that made its structure, so the two are probably in different electronic states."]}, {"quantity": "reverse barrier", "definition": "The energy of saddle 1 less that of intermediate 2. It's the largest such rise on the way back from the path's end.", "eV": null, "withheld_because": ["The single point of saddle 1, whose energy is the one used, lies 0.31 eV below the run that made its structure, so the two are probably in different electronic states."]}, {"quantity": "largest rise", "definition": "Each method's own largest rise from one state to a later one, between the reactants and the products, among the states that it calculated. In r²SCAN+rVV10 it's from intermediate 1 to saddle 1.", "eV": null, "withheld_because": ["The single point of saddle 1, whose energy is the one used, lies 0.31 eV below the run that made its structure, so the two are probably in different electronic states."]}, {"quantity": "adsorption energy", "definition": "The energy of intermediate 1 less that of the reactants apart. It's negative where the gas binds, before it reacts. Only places near the reacting sites were searched.", "eV": {"r²SCAN+rVV10": -0.16, "rev-vdW-DF2": -0.13, "RPBE": 0.08}, "agreement": "The slab's 2 methods with dispersion agree on the sign, and span 0.03 eV, or 19% of r²SCAN+rVV10's value. RPBE, without dispersion, has the opposite sign to r²SCAN+rVV10.", "zero_point_term_to_add_eV": {"r²SCAN+rVV10": 0.01}}, {"quantity": "reaction energy", "definition": "The energy of the path's end less that of the reactants apart. It's negative where the step releases energy. The product is the minimum in which this path ends, and may not be the lowest.", "eV": {"r²SCAN+rVV10": -1.23, "rev-vdW-DF2": -1.04, "RPBE": -0.31}, "agreement": "The slab's 2 methods with dispersion agree on the sign, and span 0.19 eV, or 15% of r²SCAN+rVV10's value. RPBE, without dispersion, has the same sign as r²SCAN+rVV10.", "zero_point_term_to_add_eV": {"r²SCAN+rVV10": -0.04}}, {"quantity": "reaction energy to the lowest product found", "definition": "The energy of the same bond's splitting, to the lowest product of a separate search over sites and conformers, which a learned potential proposed and DFT relaxed. No path to that product was calculated. This case's series take this value. In it C82 is bonded to F84, F86, F85 and Si77; F83 is bonded to Si73.", "eV": {"r²SCAN+rVV10": -1.67, "rev-vdW-DF2": -1.29, "RPBE": -0.6}, "agreement": "The slab's 2 methods with dispersion agree on the sign, and span 0.38 eV, or 23% of r²SCAN+rVV10's value. RPBE, without dispersion, has the same sign as r²SCAN+rVV10."}], "notes": ["Where two minima follow each other on the path, the saddle between them wasn't located. They can differ in conformation or in bonding.", "No rate is given, since the barrier or the vibrations that were calculated don't support one."], "states": {"about": "All of these are r²SCAN+rVV10's, unless a key names another method. An atom's number is its place in the cell, and a bonded neighbour is any atom within about 1.3 times the sum of the covalent radii, which at a saddle can be a mere contact. Energies count from the surface before the step, with any arriving gas far away. An imaginary wavenumber is from DFT's curvature along a direction that the optimiser's model gave, so its size is a lower limit. Stiff vibrations are the harmonic ones above 1300 cm⁻¹, of the atoms around the reacting bonds alone. Bader's charges are left out where their basins were doubtful, and on a slab with covalent bonds between like atoms, where their signs can mislead. Löwdin's are on another scale, and are too positive by the electrons that their orbitals miss, as their mean shows. Atoms' moments are Hirshfeld's. Where a molecule has no bound empty level, its LUMO is a state of its box. The dipole is the whole cell's, and is positive where its positive end is on top.", "in_order": [{"state": "the surface before the step", "is": "a minimum", "bonded_neighbours_Å": {"Si73": "Co65 2.26, Co68 2.26, Co64 2.27, Si56 2.60, Si61 2.60, Si55 2.61"}, "loewdin_charges_e": {"Si73": -0.08, "mean of all atoms": 0.12}, "work_function_eV": 5.33, "dipole_e_Å": -0.06}, {"state": "the arriving gas", "is": "a molecule of CF₄", "lengths_Å": {"F83–C82": 1.32}, "bonded_neighbours_Å": {"C82": "F84 1.32, F83 1.32, F86 1.32, F85 1.32", "F83": "C82 1.32"}, "loewdin_charges_e": {"C82": 1.2, "F83": -0.23, "mean of all atoms": 0.06}, "homo_lumo_gap_eV": {"r²SCAN+rVV10": 10.81}}, {"state": "the path's start", "is": "a minimum", "energy_eV": -0.16, "lengths_Å": {"F83–C82": 1.32, "Si73–F83": 3.56}}, {"state": "intermediate 1", "is": "a minimum", "energy_eV": -0.16, "lengths_Å": {"F83–C82": 1.32, "Si73–F83": 3.62}, "bonded_neighbours_Å": {"Si73": "Co65 2.26, Co68 2.26, Co64 2.26, Si56 2.60, Si61 2.60, Si55 2.60", "C82": "F85 1.32, F83 1.32, F86 1.32, F84 1.33", "F83": "C82 1.32"}, "loewdin_charges_e": {"Si73": -0.09, "C82": 1.19, "F83": -0.22, "mean of all atoms": 0.11}, "work_function_eV": 5.29, "dipole_e_Å": -0.04}, {"state": "saddle 1", "is": "a saddle", "lengths_Å": {"F83–C82": 2.08, "Si73–F83": 1.69}, "imaginary_wavenumber_per_cm": 110, "stiff_vibrations_per_cm": [1352, 1356], "bonded_neighbours_Å": {"Si73": "F83 1.69, Co65 2.29, Co64 2.29, Co68 2.29, Si56 2.57, Si61 2.58, Si55 2.59", "C82": "F86 1.29, F84 1.29, F85 1.29", "F83": "Si73 1.69"}, "loewdin_charges_e": {"Si73": 0.46, "C82": 0.95, "F83": -0.44, "mean of all atoms": 0.11}, "moments_muB": {"cell": 0.74, "Si73": 0.01, "C82": 0.43, "F83": 0.04}, "work_function_eV": 4.96, "dipole_e_Å": 0.15}, {"state": "intermediate 2", "is": "a minimum", "energy_eV": -1.61, "lengths_Å": {"F83–C82": 3.72, "Si73–F83": 1.6}, "bonded_neighbours_Å": {"Si73": "F83 1.60, Co68 2.30, Co65 2.31, Co64 2.31, Si61 2.54, Si56 2.57, Si55 2.57", "C82": "F85 1.35, F84 1.35, F86 1.35, Si79 1.96", "F83": "Si73 1.60"}, "loewdin_charges_e": {"Si73": 0.6, "C82": 0.69, "F83": -0.45, "mean of all atoms": 0.11}, "work_function_eV": 5.72, "dipole_e_Å": -0.34, "other_bonds_since_the_reactants": "Si79–C82 formed"}, {"state": "intermediate 3", "is": "a minimum", "energy_eV": -1.61, "lengths_Å": {"F83–C82": 3.73, "Si73–F83": 1.6}, "other_bonds_since_the_reactants": "Si79–C82 formed"}, {"state": "saddle 2", "is": "a saddle", "energy_eV": -0.67, "lengths_Å": {"F83–C82": 4.02, "Si73–F83": 1.6}, "imaginary_wavenumber_per_cm": 197, "bonded_neighbours_Å": {"Si73": "F83 1.60, Co64 2.31, Co68 2.31, Co65 2.33, Si56 2.56, Si61 2.57, Si55 2.57", "C82": "F86 1.35, F85 1.35, F84 1.36, Si79 2.26", "F83": "Si73 1.60"}, "loewdin_charges_e": {"Si73": 0.59, "C82": 0.63, "F83": -0.46, "mean of all atoms": 0.11}, "work_function_eV": 5.63, "dipole_e_Å": -0.27, "other_bonds_since_the_reactants": "Si79–C82 formed"}, {"state": "intermediate 4", "is": "a minimum", "energy_eV": -1.24, "lengths_Å": {"F83–C82": 4.35, "Si73–F83": 1.6}, "other_bonds_since_the_reactants": "Co70–C82 formed"}, {"state": "the path's end", "is": "a minimum", "energy_eV": -1.23, "lengths_Å": {"F83–C82": 4.37, "Si73–F83": 1.6}, "bonded_neighbours_Å": {"Si73": "F83 1.60, Co65 2.31, Co64 2.31, Co68 2.32, Si56 2.57, Si55 2.57, Si61 2.59", "C82": "F84 1.37, F85 1.37, F86 1.37, Co70 2.01", "F83": "Si73 1.60"}, "loewdin_charges_e": {"Si73": 0.59, "C82": 0.57, "F83": -0.45, "mean of all atoms": 0.11}, "work_function_eV": 5.84, "dipole_e_Å": -0.4, "other_bonds_since_the_reactants": "Co70–C82 formed"}]}, "structures": {"about": "Positions in Å of the reacting groups and the atoms that hold them, with the vacuum along +z. The minima and saddles are r²SCAN+rVV10's. The slab is periodic in its plane, so two bonded atoms may be printed a cell apart.", "the path's start": "Si55 1.89 7.58 12.14; Si56 0.01 10.83 12.14; Si61 -1.87 7.58 12.14; Co64 0.01 6.49 12.92; Co65 -1.87 9.75 12.92; Co68 1.89 9.74 12.92; Co70 -3.74 6.49 12.93; Si73 0.01 8.66 13.56; Si79 -3.75 8.66 13.59; C82 -0.01 8.92 17.33; F83 0.01 10.13 16.80; F84 -1.08 8.27 16.90; F85 1.08 8.26 16.96; F86 -0.04 9.01 18.65", "saddle 1": "Si55 1.90 7.57 12.16; Si56 0.01 10.84 12.15; Si61 -1.88 7.56 12.16; Co64 0.01 6.49 12.83; Co65 -1.88 9.75 12.82; Co68 1.90 9.75 12.85; Co70 -3.75 6.49 12.94; Si73 0.00 8.66 13.53; Si79 -3.75 8.67 13.55; C82 -1.23 8.52 16.80; F83 0.10 8.77 15.21; F84 -2.01 7.53 16.52; F85 -0.39 8.27 17.75; F86 -1.81 9.66 16.89", "saddle 2": "Si55 1.90 7.55 12.17; Si56 0.00 10.83 12.15; Si61 -1.88 7.54 12.20; Co64 0.01 6.47 12.82; Co65 -1.90 9.74 12.76; Co68 1.90 9.75 12.74; Co70 -3.75 6.48 13.13; Si73 0.01 8.67 13.52; Si79 -3.75 8.69 13.48; C82 -3.75 7.44 15.36; F83 0.05 8.72 15.13; F84 -3.67 6.17 15.84; F85 -2.69 8.08 15.91; F86 -4.87 7.96 15.92", "the path's end": "Si55 1.90 7.56 12.17; Si56 0.00 10.84 12.16; Si61 -1.91 7.55 12.20; Co64 0.00 6.47 12.79; Co65 -1.88 9.75 12.78; Co68 1.91 9.75 12.73; Co70 -3.75 6.49 13.31; Si73 0.02 8.67 13.53; Si79 -3.74 8.75 13.53; C82 -3.71 6.52 15.32; F83 0.07 8.71 15.13; F84 -4.77 7.16 15.89; F85 -3.69 5.29 15.90; F86 -2.61 7.15 15.84"}, "run_times": ["search for the step's paths with the learned potential PET-MAD and D3(BJ) (86 atoms): 2,916 s on 16 vCPUs (AMD EPYC).", "starts for a second search with the learned potential PET-MAD and D3(BJ) (86 atoms): 389 s on 8 vCPUs (AMD EPYC).", "searches for saddles and their ends with a learned potential, and not DFT (86 atoms): 158 s on one shared H100.", "r²SCAN+rVV10 relaxation, with the learned potential PET-MAD choosing the steps, 11 runs (81 to 86 atoms): 106 to 809 s each on 16 vCPUs (AMD EPYC, AMD EPYC 9755, Intel Xeon, Intel Xeon 6975P-C).", "r²SCAN+rVV10 single point, with a search for lower electronic states, 19 runs (81 to 86 atoms): 436 to 1,411 s each on 16 vCPUs (AMD EPYC, AMD EPYC 9755, Intel Xeon, Intel Xeon 6975P-C).", "r²SCAN+rVV10 relaxation of a molecule in the DFT code, with the learned potential PET-MAD choosing the steps (5 atoms): 15 s on 8 vCPUs (AMD EPYC).", "r²SCAN+rVV10 single point of a molecule in the DFT code, with a search for lower electronic states (5 atoms): 16 s on 8 vCPUs (AMD EPYC).", "r²SCAN+rVV10 search for saddles and their ends in the DFT code, with the learned potential PET-MAD choosing the steps, 2 runs (86 atoms): 19,659 to 54,304 s each on 16 vCPUs (Intel Xeon).", "rev-vdW-DF2 single point, with a search for lower electronic states, 2 runs (81 to 86 atoms): 420 to 617 s each on 16 vCPUs (AMD EPYC 9755, Intel Xeon).", "RPBE single point, with a search for lower electronic states, 2 runs (81 to 86 atoms): 322 to 451 s each on 16 vCPUs (AMD EPYC 9755, Intel Xeon).", "rev-vdW-DF2 single point of a molecule in the DFT code, with a search for lower electronic states (5 atoms): 10 s on 8 vCPUs (AMD EPYC).", "RPBE single point of a molecule in the DFT code, with a search for lower electronic states (5 atoms): 5 s on 8 vCPUs (AMD EPYC).", "rev-vdW-DF2 single points on 5 structures in the DFT code, with a search for lower electronic states (86 atoms): 1,181 s on 16 vCPUs (AMD EPYC).", "RPBE single points on 5 structures in the DFT code, with a search for lower electronic states (86 atoms): 987 s on 16 vCPUs (AMD EPYC).", "r²SCAN+rVV10 force constants by finite differences in the DFT code, 6 runs (81 to 86 atoms): 1,655 to 1,953 s each on 16 vCPUs (AMD EPYC, Intel Xeon).", "r²SCAN+rVV10 force constants by finite differences in the DFT code (5 atoms): 65 s on 8 vCPUs (AMD EPYC)."]}